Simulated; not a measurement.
{"formula": "La2Pt4Al3", "space_group": "Cmce", "property": "electric field gradients and quadrupole couplings", "method": {"name": "r²SCAN", "program": "dft", "known_error": "These runs use's own PAW data, which differ from the ground state's."}, "notes": ["The gradients are for atoms at rest. Vzz is the tensor's principal value of largest size. A coupling is the size of eQVzz/h, for the isotope's tabulated quadrupole moment Q (Stone, IAEA, INDC(NDS)-0833, 2021). A site's number counts its element's sites in the structure's order.", "Spin–orbit coupling is left out, which can move the gradients at and beside Pt. In our tests it moved some heavy elements' by next to nothing, and Bi's in Bi₂Se₃ by over half."], "caution": "Some of these results are doubtful; see the notes after them.", "structure": {"cell": {"a": 5.753, "b": 15.894, "c": 7.511}, "sites": [["La", "8f", 0, 0.1067, 0.409], ["Pt", "8e", 0.25, 0.4359, 0.25], ["Pt", "8f", 0, 0.1838, 0.0244], ["Al", "4a", 0, 0, 0], ["Al", "8e", 0.25, 0.2722, 0.25]], "relaxed_in": "r²SCAN", "starting_structure": "a calculated one from the Alexandria database"}, "values": {"sites": {"La": {"Vzz_1e21_V_per_m2": 3.81, "asymmetry": 0.43, "isotope": "139La", "quadrupole_coupling_size_MHz": 19.0, "highest_NQR_line_MHz": 3.99}, "Pt1": {"Vzz_1e21_V_per_m2": 25.5, "asymmetry": 0.09, "Vzz_axis": "at 64° to its shortest bond (to Al)"}, "Pt2": {"Vzz_1e21_V_per_m2": -8.95, "asymmetry": 0.54, "Vzz_axis": "at 36° to its shortest bond (to Al)"}, "Al1": {"Vzz_1e21_V_per_m2": 3.01, "asymmetry": 0.43, "isotope": "27Al", "quadrupole_coupling_size_MHz": 10.7, "highest_NQR_line_MHz": 3.1}, "Al2": {"Vzz_1e21_V_per_m2": 1.58, "asymmetry": 0.41, "isotope": "27Al", "quadrupole_coupling_size_MHz": 5.59, "highest_NQR_line_MHz": 1.63}}}, "ground_state": {"method": "r²SCAN", "program": "dft", "energy_above_hull_meV_per_atom": 56, "magnetic_order": "none"}, "notes_on_the_results": {"notes": ["By Löwdin's projections in the DFT code, Pt1's d orbitals hold 9.01 electrons, and dxy + dx²−y² − (dxz + dyz)/2 − dz² is 0.00, with z along the axis of Vzz; Pt2's d orbitals hold 8.99 electrons, and dxy + dx²−y² − (dxz + dyz)/2 − dz² is +0.09, with z along the axis of Vzz. These counts move charge from anions to cations, so they compare only between sites with like neighbours, and to about 0.03 electron. A positive imbalance makes Vzz more positive, but uneven p orbitals, which aren't counted, often outweigh it.", "The gradient at Pt1 and Pt2 is what is left of large parts that cancel.", "At La, Al1 and Al2, a coarser mesh of k-points may change the gradient by up to a quarter, or by 0.04 × 10²¹ V/m² where it is small.", "We haven't compared a gradient at Pt1 and Pt2 with measurement, so the known error doesn't cover it."]}, "run_times": {"this_property": ["r²SCAN single point with electric field gradients (18 atoms, 576 k-points): 2.9 min on 4 vCPUs (Intel Xeon).", "r²SCAN single point with electric field gradients on a coarser k-mesh as a check (18 atoms, 320 k-points): 2.1 min on 4 vCPUs (Intel Xeon).", "r²SCAN single point (18 atoms, 320 k-points): 25 s on 16 vCPUs (AMD EPYC).", "Together these used 27 vCPU-minutes."]}}